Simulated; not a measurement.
{"formula": "La8In", "space_group": "C2/m", "property": "electric field gradients and quadrupole couplings", "method": {"name": "r²SCAN", "program": "dft", "known_error": "In our tests on 74 crystals, 83 quadrupole couplings of various elements lay typically 10% from the measured ones, and within 25% four times in five, though small ones can be far off."}, "notes": ["The gradients are for atoms at rest. Vzz is the tensor's principal value of largest size. A coupling is the size of eQVzz/h, for the isotope's tabulated quadrupole moment Q (Stone, IAEA, INDC(NDS)-0833, 2021). A site's number counts its element's sites in the structure's order.", "Spin–orbit coupling is left out, which can move the gradients at and beside In. In our tests it moved some heavy elements' by next to nothing, and Bi's in Bi₂Se₃ by over half."], "caution": "Some of these results are doubtful; see the notes after them.", "structure": {"cell": {"a": 6.374, "b": 10.94, "c": 9.3, "beta": 103.97}, "sites": [["La", "4g", 0, 0.3366, 0], ["La", "4i", 0.1951, 0, 0.6811], ["La", "8j", 0.2332, 0.3476, 0.6743], ["In", "2a", 0, 0, 0]], "relaxed_in": "r²SCAN", "starting_structure": "a calculated one from the Alexandria database"}, "values": {"sites": {"La1": {"Vzz_1e21_V_per_m2": 5.96, "asymmetry": 0.36, "isotope": "139La", "quadrupole_coupling_size_MHz": 29.7, "highest_NQR_line_MHz": 6.28}, "La2": {"Vzz_1e21_V_per_m2": 9.82, "asymmetry": 0.59, "isotope": "139La", "quadrupole_coupling_size_MHz": 48.9, "highest_NQR_line_MHz": 10.1}, "La3": {"Vzz_1e21_V_per_m2": 8.06, "asymmetry": 0.71, "isotope": "139La", "quadrupole_coupling_size_MHz": 40.2, "highest_NQR_line_MHz": 8.14}, "In": {"Vzz_1e21_V_per_m2": -2.91, "asymmetry": 0.33, "Vzz_axis": "at 38° to its shortest bond (to La)", "isotope": "115In", "quadrupole_coupling_size_MHz": 54.4, "highest_NQR_line_MHz": 8.98}}}, "ground_state": {"method": "r²SCAN", "program": "dft", "energy_above_hull_meV_per_atom": 35, "magnetic_order": "none"}, "notes_on_the_results": {"notes": ["By Löwdin's projections, In's p orbital along the axis of Vzz holds 0.74 electrons, and the two across it 0.78 each on average. These counts move charge from anions to cations, so they compare only between sites with like neighbours, and to about 0.03 electron. In our tests an imbalance of under 0.2 electron followed the gradient poorly.", "At La1, La2 and La3, a coarser mesh of k-points may change the gradient by up to a quarter, or by 0.04 × 10²¹ V/m² where it is small."]}, "run_times": {"this_property": ["r²SCAN single point with electric field gradients, 2 runs (9 atoms): 22 s (640 k-points) and 40 s (1,400 k-points) on 16 vCPUs (AMD EPYC).", "r²SCAN single point (9 atoms, 288 k-points): 15 s on 16 vCPUs (AMD EPYC).", "Together these used 21 vCPU-minutes."]}}